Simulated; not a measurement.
{"formula": "C24H24CuN6O14S2", "space_group": "P-1", "property": "magnetic ordering temperature, exchange couplings and magnons", "method": {"name": "r²SCAN+rVV10 fit to collinear orders' energies, with a classical Monte Carlo", "program": "The DFT code and UppASD 6.0.2", "known_error": "Our tests had too few crystals with such spins to give its error."}, "notes": ["These values belong to the calculated collinear order, which may well not be the real one, and another order would have others.", "The couplings are from the energies of collinear orders, with the relaxed crystal held. 12 runs were made, in cells of up to 142 atoms. The k-meshes have 8 to 12 points.", "The remaining notes are on the crystal's structure and ground state.", "r²SCAN binds monovalent Cu in oxides too weakly against divalent Cu and the metal, by about 0.1 eV for each Cu atom in our test against measurement. So it makes Cu₂O unstable against CuO and Cu, though the real one is stable.", "Without a U, the gap in r²SCAN+rVV10 of a compound with moments on an open d shell can be several times too narrow.", "r²SCAN+rVV10 can choose the wrong magnetic order, or give one to a crystal that really has none."], "caution": "Some of these results are doubtful; see the notes after them.", "values": {"curie_temperature_K": null}, "structure": {"cell": {"a": 8.225, "b": 8.733, "c": 11.489, "alpha": 112.67, "beta": 89.15, "gamma": 110.64}, "sites": [["N", "2i", 0.1951, 0.7782, 0.9102], ["N", "2i", 0.1964, 0.9429, 0.9312], ["N", "2i", 0.3579, 0.2072, 0.9053], ["H", "2i", 0.0091, 0.8014, 0.2963], ["H", "2i", 0.0352, 0.3624, 0.0437], ["H", "2i", 0.0759, 0.6018, 0.5985], ["H", "2i", 0.2187, 0.4916, 0.1203], ["H", "2i", 0.268, 0.4991, 0.8649], ["H", "2i", 0.2718, 0.2673, 0.9466], ["H", "2i", 0.2855, 0.4247, 0.3273], ["H", "2i", 0.3191, 0.5013, 0.7142], ["H", "2i", 0.3552, 0.011, 0.6434], ["H", "2i", 0.41, 0.327, 0.4285], ["H", "2i", 0.4487, 0.2629, 0.8577], ["H", "2i", 0.4896, 0.6023, 0.8444], ["Cu", "1a", 0, 0, 0], ["C", "2i", 0.0839, 0.7203, 0.4869], ["C", "2i", 0.1154, 0.9105, 0.3673], ["C", "2i", 0.1438, 0.0898, 0.2368], ["C", "2i", 0.1705, 0.8913, 0.4734], ["C", "2i", 0.1985, 0.0696, 0.3524], ["C", "2i", 0.3109, 0.0285, 0.563], ["C", "2i", 0.3255, 0.7475, 0.8556], ["C", "2i", 0.3298, 0.0419, 0.8928], ["C", "2i", 0.3408, 0.2052, 0.4411], ["C", "2i", 0.3531, 0.5772, 0.8174], ["C", "2i", 0.3985, 0.1848, 0.5456], ["C", "2i", 0.4476, 0.6706, 0.3614], ["O", "2i", 0.0156, 0.4149, 0.6019], ["O", "2i", 0.0419, 0.948, 0.1479], ["O", "2i", 0.1246, 0.7265, 0.5988], ["O", "2i", 0.1585, 0.4121, 0.0346], ["O", "2i", 0.2021, 0.2388, 0.2287], ["O", "2i", 0.3623, 0.5448, 0.4], ["O", "2i", 0.4066, 0.6698, 0.2587], ["S", "2i", 0.4682, 0.9294, 0.8279]], "relaxed_in": "r²SCAN+rVV10", "starting_structure": "a measured one from the Crystallography Open Database"}, "ground_state": {"method": "r²SCAN+rVV10", "program": "dft", "energy_above_hull_meV_per_atom": 199, "magnetic_order": "ferromagnetic", "kind_of_order_is_decided_in_this_method": false}, "notes_on_the_results": {"notes": ["The fit is too poor for any of the figures below to be given as a value. Such a misfit comes from couplings of more than two spins, from orbitals that are filled differently in different orders, or from longer couplings than could be fitted.", "They are fitted to E = −Σ J e·e over pairs of unit vectors, so a positive J favours parallel spins. There are 3 couplings, out to 11.4 Å, which take in those of longer bonds. Of the couplings, 2 are too small to tell from none, and taken as none. The fit misses the energies by 0.00 meV per spin, where those energies span 0.00 meV per spin. The spins are Cu 1.0 μB, by the orders' net moments.", "No coupling reaches 0.01 meV, so its spins are as good as free, and there are no values.", "The remaining notes are on the crystal's structure and ground state.", "Its volume ends 5% smaller than in the measured structure from which it began. The calculation leaves out thermal and zero-point expansion.", "The magnetic order is undecided, since the lowest states are too close to rank with confidence. The spins lie 8.2 Å or more apart and hardly couple, so they would be paramagnetic at all but the lowest temperatures."]}, "run_times": {"this_property": ["r²SCAN+rVV10 single point, 12 runs (142 atoms, spin-polarised): from 41 s (8 k-points) to 2.7 min (12 k-points) on 16 vCPUs (Intel Xeon), summing to 13 min."]}}